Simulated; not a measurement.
{"formula": "MgTe", "space_group": "P6_3mc", "property": "doping limits", "method": {"name": "r²SCAN+rVV10 supercells of the charged native defects, at one k-point, corrected for their size, and set against HSE06's band edges", "program": "VASP 6.6.1, with our DFT code for the band edges and the permittivity, and pydefect 0.10.1 for the correction", "known_error": "Where two crystals' limits differed by 0.75 eV or more, the one with the lower value had reached the higher measured carrier density in 26 of 26 p-type pairs, mostly against three oxides, and 36 of 47 n-type ones, and in wide gaps the limits can be too hopeful by 0.7 eV or more."}, "notes": ["The limits are from vacancies of Mg and Te; interstitial Mg and Te; the antisites Te on Mg and Mg on Te. Net charges are in brackets, with any spin. With its electrons paired, each is taken at its usual charges, or, if it has none, at growing charges of both signs, up to one that is too great for it, and beyond 4 only as far as its ions' full charges lead. Unpaired electrons are tried where one of those states has a level for them. A listed state needn't be the defect's stable one anywhere in the gap, and at a high charge may include carriers that the host traps beside it. The supercell has 48 atoms, and its images lie 11.8 Å apart. There, at one mean-value k-point, away from Γ, VASP relaxed 33 defect structures with PBEsol, and then, with r²SCAN+rVV10, each defect's best at each charge that it held. A relaxation stops, often at its first step in the second functional, once it is predicted to gain under 4 meV more in the first or 8 meV in the second, and that gain is counted. One that runs out of steps may have up to 50 meV left. The size correction (after Kumagai and Oba) uses a static permittivity of 7.1 to 7.5 by axis.", "A limit is the Fermi level at which the first of these native defects costs nothing, and says nothing of whether a dopant dissolves or is shallow.", "The remaining notes are on the crystal's structure and ground state.", "The gap in r²SCAN+rVV10 is typically 20 to 30% too narrow, by our tests.", "With spin–orbit coupling a gap in r²SCAN+rVV10 is usually too narrow, so it needn't be nearer the real one than the gap without."], "values": {"host_band_gap_eV": 3.38, "p_type_limit_above_valence_band_eV": 0.22, "n_type_limit_below_conduction_band_eV": 0.03, "growth_for_these_limits": "the best for each doping"}, "structure": {"cell": {"a": 4.559, "c": 7.426}, "sites": [["Mg", "2b", "1/3", "2/3", 0], ["Te", "2b", "1/3", "2/3", 0.3762]], "relaxed_in": "r²SCAN+rVV10", "starting_structure": "a measured one from the Crystallography Open Database"}, "ground_state": {"method": "r²SCAN+rVV10", "program": "our DFT code", "energy_above_hull_meV_per_atom": 0, "magnetic_order": "none"}, "notes_on_the_results": {"notes": ["Aligned by the mean electrostatic potential, HSE06's valence-band top lies 0.27 eV below r²SCAN+rVV10's, and its conduction-band bottom 0.03 eV below r²SCAN+rVV10's, whose gap is 3.14 eV with the supercell's settings. These values leave out spin–orbit coupling, which narrows the ground state's gap by 0.26 eV. The chemical potentials are bounded by the crystal's competing phases, calculated in our DFT code with r²SCAN+rVV10 at 0 K. Any lower form of its own formula is ignored.", "p-type limit: 0.22 eV, counted from the valence-band top into the gap. With the Fermi level there, interstitial Mg (2+) costs nothing. This is in the growth that favours p-type doping most, with chemical potentials, counted from the elements at 0 K, of −1.97 eV for Mg and −0.09 eV for Te, in equilibrium with solid MgTe₂ from the Materials Project.", "In that growth, with the Fermi level at the valence-band top, the formation energies, in the order in which the donors would pin it, are −0.45 eV for interstitial Mg (2+), 0.29 eV for Te on Mg (2+), 0.58 eV for the Te vacancy (2+), 1.38 eV for Mg on Te (4+), 2.26 eV for Mg on Te (3+, spin 1/2), 0.83 eV for Te on Mg (+, spin 1/2), 2.86 eV for Mg on Te (2+), 1.63 eV for interstitial Mg (+, spin 1/2), 2.36 eV for the Te vacancy (+, spin 1/2) and 4.86 eV for Mg on Te (+, spin 1/2). Interstitial Mg (2+) has 6 Te at 2.96 to 3.18 Å and 3 Mg at 3.19 to 3.21 Å.", "n-type limit: 0.03 eV, counted from the conduction-band bottom into the gap. With the Fermi level there, the Mg vacancy (2−) costs nothing. The mean of this limit and that from DD-RSH-CAM's edge is too near zero to tell whether n-type doping is hindered. This is in the growth that favours n-type doping most, with chemical potentials, counted from the elements at 0 K, of 0.00 eV for Mg and −2.06 eV for Te, in equilibrium with elemental Mg.", "In that growth, with the Fermi level at the conduction-band bottom, the formation energies, in the order in which the acceptors would pin it, are −0.06 eV for the Mg vacancy (2−), 2.18 eV for the Te vacancy (3−, spin 1/2), 1.48 eV for the Te vacancy (2−), 1.54 eV for interstitial Te (2−), 3.91 eV for Mg on Te (4−), 3.14 eV for Mg on Te (3−, spin 1/2), 2.77 eV for Mg on Te (2−), 1.43 eV for the Te vacancy (−, spin 1/2), 2.00 eV for the Mg vacancy (−, spin 1/2), 2.87 eV for Mg on Te (−, spin 1/2) and 3.04 eV for interstitial Te (−, spin 1/2). Where a defect costs more at a greater charge, by these energies it never takes that charge with the Fermi level in the gap. Around the Mg vacancy (2−), its 4 nearest Te (at first 2.79 Å away) move about 0.15 Å inwards.", "HSE06 often falls short in a gap this wide. DD-RSH-CAM, a hybrid whose exact exchange follows the crystal's screening in r²SCAN, puts the band edges 4.1 eV apart, by our DFT code and without spin–orbit coupling. With its edges in place of HSE06's, the same defects would give a p-type limit of 0.57 eV and an n-type limit of 0.38 eV. In our tests on four oxides and nitrides, published n-type limits lay within about 0.2 eV of DD-RSH-CAM's, and three p-type ones between the two hybrids'.", "Te on Mg (4+) and Te on Mg (3+) are left out, since each doesn't hold that charge here, and takes electrons from the valence band or from distant atoms. Whether a defect holds a charge was tested only in PBEsol or r²SCAN, so a state that is left out might be held with the Fermi level between r²SCAN's band edge and HSE06's. The p-type limit lies beyond r²SCAN's own band edge, so such a state could pin the Fermi level sooner."]}, "run_times": {"this_property": ["Our DFT code, r²SCAN single point, 2 runs (4 atoms): 2 s (75 k-points) and 3 s (320 k-points) on 4 vCPUs (AMD EPYC).", "Our DFT code, r²SCAN single point with band energies, 3 runs (4 atoms): from 2 s (75 k-points, bands at 3 k-points) to 5 s (75 k-points, bands at 60 k-points) on 4 vCPUs (AMD EPYC), summing to 10 s.", "Our DFT code, HSE06 single point with band energies (4 atoms, 48 k-points, bands at 3 k-points): 14 s on 16 vCPUs (Intel Xeon).", "Our DFT code, r²SCAN DFPT Γ-point phonons, permittivity and Born charges with their ground state (4 atoms, 75 k-points, 600-point k-mesh for the field's response in a reduced basis): 68 s on 4 vCPUs (AMD EPYC).", "pydefect, finite-size charge corrections, 54 runs: 2 to 3 s each on 4 vCPUs, summing to 1.9 min.", "Our DFT code, r²SCAN DFPT permittivity and Born charges with their ground state (4 atoms, 75 k-points, 600-point k-mesh for the field's response in a reduced basis): 2.5 min on 4 vCPUs (Intel Xeon).", "Our DFT code, RPA@r²SCAN dielectric matrix at one q-point with its ground state (4 atoms, 2×2×2 k-mesh, 1,200 empty bands, 150 eV screening cutoff): 8 s on 16 vCPUs (AMD EPYC).", "Our DFT code, DD-RSH-CAM single point (4 atoms, 48 k-points): 7 s on 16 vCPUs (AMD EPYC).", "Our DFT code, DD-RSH-CAM's screened stand-in single point with band energies (4 atoms, 48 k-points, bands at 3 k-points): 31 s on 16 vCPUs (Intel Xeon).", "Its runs, timed or not, include those on the perfect crystal, and any on an element, but not those behind its hull of competing phases."]}}